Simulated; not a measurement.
{"formula": "Na6MgS4", "space_group": "P6_3mc", "property": "point defect", "of": {"defect": "Na on Mg's site"}, "method": {"name": "HSE06 supercell at one k-point, with the atoms held where r²SCAN left them after a search in PBEsol, and corrected for its size", "program": "VASP 6.6.1, with our DFT code for the band gap and the permittivities, and pydefect 0.10.1 for the correction", "known_error": "This sort of defect wasn't checked systematically, but donors' levels deeper than 0.1 eV were 0.3 eV from measured ones on average, and anion vacancies' 0.5 eV; it binds localised holes less deeply than our study in r²SCAN, by up to 2 eV in the widest gaps."}, "notes": ["This Na has no valence electron left to give once the defect's charge is −1, so at +1 the further holes are on the host's atoms. Only the nearest neighbours are listed, so longer bonds may be left out.", "The remaining notes are on the crystal's structure and ground state.", "The gap in r²SCAN is typically 20 to 30% too narrow, by our tests."], "caution": "Some of these results are doubtful; see the notes after them.", "structure": {"cell": {"a": 9.001, "c": 6.933}, "sites": [["Na", "6c", 0.146, 0.854, 0], ["Na", "6c", 0.467, 0.533, 0.3301], ["Mg", "2b", "1/3", "2/3", 0.713], ["S", "2b", "1/3", "2/3", 0.0632], ["S", "6c", 0.1856, 0.8144, 0.6041]], "relaxed_in": "r²SCAN", "starting_structure": "a guess, made by putting other elements into another crystal's structure, and relaxing or resizing it with learned potentials"}, "values": {"host_band_gap_eV": 3.56, "stable_charges": null, "transition_levels": [{"charges": "+1/-1", "above_valence_band_eV": null, "below_conduction_band_eV": null}]}, "ground_state": {"method": "r²SCAN", "program": "our DFT code", "energy_above_hull_meV_per_atom": 0, "magnetic_order": "none"}, "notes_on_the_results": {"notes": ["Charges from +3 to −1 were calculated, in a supercell of 66 atoms whose images lie 11.4 Å apart. There, at one mean-value k-point, away from Γ, VASP relaxed 16 defect structures with PBEsol, and then, with r²SCAN, the best at each charge that the defect held. A relaxation stops, often at its first step in the second functional, once it is predicted to gain under 4 meV more in the first or 8 meV in the second, and that gain is counted. One that runs out of steps may have up to 50 meV left. The size correction (after Kumagai and Oba) uses a static permittivity of 7.9.", "VASP then ran HSE06 on four of the defect's structures and on the perfect cell, with the atoms held. Those are the states that were stable in r²SCAN or might become so, and the hybrid hasn't tested any other charge. The valence-band top is the perfect cell's highest level, moved by r²SCAN's step from its k-point to the true top, and the gap of 3.6 eV is HSE06's by our DFT code.", "As the Fermi level rises through the gap, the defect's charge seems to go from +1 to −1. (+1/−1) isn't settled: at a charge of 0, the study in r²SCAN, with self-interaction taken out, traps its hole, and the hybrid binds it less than that study does, and by under 0.6 eV if at all, on a structure from that study. Whatever that state's energy, the charges +1 and −1 cross 0.83 eV above the valence-band top and 2.73 eV below the conduction-band bottom, so the acceptor level is at least that deep. The charge of +1 may not be stable at all, since the state at a charge of 0 may lie lower.", "Counting from the valence-band top, the study from r²SCAN's energies, in the same gap, has (+1/0) unsettled at 0.35 eV; (0/−1) at 1.13 eV. That study's energy at a charge of 0 isn't plain r²SCAN's, whose self-interaction tends to spread a carrier. The trapped hole's energy is taken from its orbital, as calculated in the same structure without that carrier.", "At a charge of −1, it has 4 S at 2.61 Å and 3 Na at 3.15 Å, where Mg had 4 S at 2.42 Å and 3 Na at 3.22 Å. At a charge of +1, it has 4 S at 2.52 to 2.63 Å, where Mg had 4 S at 2.42 Å, and lies 0.4 Å off the site, and 2 S atoms have moved 1.0 to 1.2 Å off their sites, and two S have formed a bond of 2.15 Å.", "With self-interaction taken out, the study in r²SCAN traps a hole 1.13 eV from the valence-band top, at a charge of 0. Methods can differ by half an eV or more on such a carrier, even on one structure.", "These further numbers aren't settled. A state at a charge of 0 isn't counted, since a carrier is bound less than in r²SCAN with its self-interaction taken out. If it is counted, then by HSE06's own states, at +1, 0 and −1, the metastable (0/−1) lies 0.52 eV above the valence-band top.", "HSE06 often makes so wide a gap too narrow, by a few tenths of an eV or, in the widest, by over 2 eV, so levels may lie further from one edge or both than is given, and one just inside the true gap may be missed."]}, "run_times": {"this_property": ["Our DFT code, r²SCAN single point (22 atoms, 36 k-points): 21 s on 4 vCPUs (Intel Xeon).", "Our DFT code, HSE06 single point (22 atoms, 12 k-points): 41 s on 16 vCPUs (Intel Xeon).", "Our DFT code, r²SCAN single point with band energies (22 atoms, 80 k-points, bands at 4 k-points): 26 s on 4 vCPUs (Intel Xeon).", "Our DFT code, r²SCAN DFPT Γ-point phonons, permittivity and Born charges with their ground state (22 atoms, 36 k-points, further k-points of its own for the field's response): 86 s on 16 vCPUs (Intel Xeon).", "pydefect, finite-size charge corrections, 26 runs: 2 to 9 s each on 4 vCPUs, summing to 76 s.", "Its runs, timed or not, include those on the perfect crystal, and the semilocal search for the defect's structures."]}}